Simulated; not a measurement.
{"formula": "C12H28N4O2P2", "space_group": "P-1", "property": "spin–orbit splittings at the band edges", "method": {"name": "r²SCAN with spin–orbit coupling", "program": "dft", "known_error": "In our tests on 11 semiconductors with no atom heavier than tellurium, r²SCAN's split-off energies were typically 5% under the measured ones (in Carrier and Wei, arXiv:cond-mat/0403409), while its gaps are usually too narrow, and its spin splittings have had only one test against measurement (Sakano et al., arXiv:1205.3005)."}, "notes": ["The bands, and so the gap, were made self-consistent with spin–orbit coupling, with no atom moved.", "The crystal has an inversion, which with time reversal keeps every level twofold, so no band's spins are split.", "Coordinates of k are in the reciprocal axes of the conventional cell.", "The remaining notes are on the crystal's structure and ground state.", "In a crystal of molecules, the gap in r²SCAN+rVV10 was typically 35 to 45% narrower than by G₀W₀ in our tests."], "structure": {"cell": {"a": 6.137, "b": 8.088, "c": 8.578, "alpha": 74.47, "beta": 84.43, "gamma": 82.7}, "sites": [["C", "2i", 0.0559, 0.412, 0.0285], ["C", "2i", 0.0924, 0.9687, 0.2877], ["C", "2i", 0.131, 0.3125, 0.9281], ["C", "2i", 0.2689, 0.3846, 0.4778], ["C", "2i", 0.3853, 0.5429, 0.2042], ["C", "2i", 0.4461, 0.0876, 0.2502], ["H", "2i", 0.083, 0.998, 0.6884], ["H", "2i", 0.118, 0.9244, 0.176], ["H", "2i", 0.1136, 0.3571, 0.7986], ["H", "2i", 0.1507, 0.8632, 0.3893], ["H", "2i", 0.1447, 0.3033, 0.5458], ["H", "2i", 0.2115, 0.1836, 0.9741], ["H", "2i", 0.2581, 0.4994, 0.5235], ["H", "2i", 0.3499, 0.5733, 0.0771], ["H", "2i", 0.375, 0.6643, 0.2396], ["H", "2i", 0.4328, 0.3134, 0.4972], ["H", "2i", 0.4963, 0.0529, 0.1352], ["H", "2i", 0.4468, 0.5204, 0.7812], ["H", "2i", 0.5084, -0.0198, 0.3488], ["H", "2i", 0.5262, 0.2001, 0.2509], ["P", "2i", 0.0739, 0.3139, 0.2445], ["O", "2i", 0.1499, 0.6994, 0.6725], ["N", "2i", 0.2088, 0.1182, 0.2745], ["N", "2i", 0.2268, 0.4344, 0.306]], "relaxed_in": "r²SCAN+rVV10", "starting_structure": "a measured one from the Crystallography Open Database"}, "values": {"r²SCAN_gap_without_the_coupling_eV": 2.94, "r²SCAN_gap_with_the_coupling_eV": 2.94, "valence_top_at": "zone-boundary point k = (0.5, 0, 0.5)", "conduction_bottom_at": "zone-boundary point k = (0, 0.5, 0.5)", "valence_spin_splitting_meV": 0, "valence_spin_splitting_coefficient_α_eV_Å": 0, "conduction_spin_splitting_meV": 0, "conduction_spin_splitting_coefficient_α_eV_Å": 0}, "ground_state": {"method": "r²SCAN+rVV10", "program": "dft", "energy_above_hull_meV_per_atom": 160, "magnetic_order": "none"}, "notes_on_the_results": {"notes": ["Without the coupling, neither edge is a threefold level that lies clear of the other bands, so no split-off energy is given.", "The remaining notes are on the crystal's structure and ground state.", "Its volume ends 8% smaller than in the measured structure from which it began. The calculation leaves out thermal and zero-point expansion."]}, "run_times": {"this_property": ["r²SCAN single point, 2 runs (48 atoms): 6 s (24 k-points) and 11 s (96 k-points) on 16 vCPUs (AMD EPYC).", "r²SCAN single point with band energies, 3 runs (48 atoms, 24 k-points): from 10 s (bands at 45 k-points) to 15 s (bands at 117 k-points) on 16 vCPUs (AMD EPYC), summing to 38 s.", "r²SCAN+SOC single point with band energies (48 atoms, 24 k-points, with a search for the band edges over many further k-points): 19 s on 16 vCPUs (AMD EPYC).", "Together these used 20 vCPU-minutes."]}}